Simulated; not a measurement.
{"material": "amorphous La₅₃Al₂₉Sr₁₈ oxide", "nominal_atomic_percent": {"Al": 12.03, "La": 21.99, "O": 58.51, "Sr": 7.47}, "how_its_cells_were_made": "The learned potential PET-MAD-S 1.6 cooled 6 melts of about 100 atoms (starting temperature 3700 to 4400 K) at 81 to 96 K/ps, with its pressure corrected to DFT's, to 45% of their starting temperature, and then to 300 K in a few ps. VASP, in r²SCAN+rVV10 without spin, then relaxed each glass's atoms and volume at 0 K. Springs kept the hot anions from pairing. So fast a quench leaves more disorder than a real glass has, and the composition may really crystallise or unmix.", "cell": "Number 3 of 6. One cell's values scatter about the glass's.", "atoms_in_the_cell": {"Al": 12, "La": 22, "O": 58, "Sr": 7}, "structure": {"method": "A learned potential's quench, last relaxed in r²SCAN+rVV10 by our DFT code.", "cubic_cell_side_angstrom": 11.593, "positions_angstrom": {"Al": [[9.45, 4.49, 1.06], [10.99, 11.42, 11.51], [4.55, 8.84, 1.2], [4.38, 11.03, 3.55], [0.47, 6.97, 4.73], [9.86, 7.94, 8.52], [6.26, 4.42, 5.13], [6.54, 1.23, 5.25], [8.61, 3.02, 3.67], [7.34, 10.87, 7.54], [1.84, 1.37, 3.97], [10.43, 10.89, 8.18]], "La": [[4.59, 3.43, 2.63], [4.12, 0.36, 0.5], [7.78, 10.25, 10.78], [2.29, 6.39, 1.13], [3.81, 4.8, 9.85], [7.17, 2.5, 0.35], [1.31, 2.77, 0.4], [7.33, 4.45, 8.71], [0.51, 4.17, 3.48], [2.49, 10.32, 6.31], [9.3, 8.86, 5.35], [5.33, 1.1, 9.0], [9.64, 1.97, 9.34], [10.06, 8.03, 1.77], [0.96, 8.88, 10.57], [9.31, 5.37, 5.81], [6.41, 7.54, 6.98], [10.54, 0.81, 4.82], [1.81, 7.03, 7.67], [6.74, 6.45, 2.78], [3.68, 3.11, 6.58], [4.29, 8.96, 9.42]], "O": [[11.42, 7.24, 8.96], [6.87, 5.13, 6.57], [3.34, 9.81, 4.19], [11.01, 0.7, 7.28], [3.6, 2.38, 11.01], [1.08, 0.38, 0.2], [10.44, 7.18, 4.11], [5.99, 6.36, 9.18], [1.89, 2.78, 5.03], [8.82, 3.1, 1.96], [8.02, 8.93, 1.34], [5.91, 4.58, 1.13], [5.73, 11.53, 4.47], [0.21, 2.73, 9.72], [8.89, 7.04, 7.37], [8.75, 6.04, 1.51], [3.74, 11.15, 9.99], [5.64, 2.77, 5.14], [1.95, 9.51, 8.42], [9.71, 10.54, 3.83], [9.42, 0.63, 11.48], [3.24, 0.77, 3.05], [7.65, 4.42, 4.07], [4.08, 8.05, 6.92], [1.5, 6.53, 3.38], [10.11, 3.27, 4.6], [2.45, 4.05, 2.14], [5.07, 10.3, 2.09], [4.58, 7.36, 2.14], [11.09, 9.91, 0.81], [7.35, 2.34, 9.58], [8.75, 11.28, 8.55], [2.83, 9.11, 0.74], [0.25, 5.54, 5.78], [5.58, 8.74, 11.37], [0.51, 1.77, 2.91], [9.57, 3.93, 7.76], [5.07, 3.43, 8.41], [2.8, 7.15, 9.9], [11.19, 10.94, 9.77], [10.38, 9.32, 7.48], [0.25, 7.2, 0.4], [6.27, 0.36, 11.18], [5.02, 5.31, 4.31], [7.45, 9.64, 6.36], [1.31, 8.21, 5.62], [7.5, 7.3, 4.76], [6.75, 0.82, 6.94], [3.27, 1.03, 7.35], [1.15, 11.55, 4.78], [8.05, 1.48, 4.31], [8.94, 4.29, 10.95], [5.79, 1.65, 1.95], [8.91, 8.26, 9.96], [6.25, 10.23, 8.75], [1.92, 4.82, 11.1], [2.43, 4.67, 7.88], [11.19, 4.4, 1.25]], "Sr": [[1.34, 10.46, 2.39], [0.33, 3.4, 7.19], [1.71, 0.62, 9.25], [7.45, 11.09, 2.66], [7.25, 6.91, 11.18], [3.6, 7.44, 4.43], [11.26, 5.28, 10.36]]}}, "density": {"method": "The volume that VASP's r²SCAN+rVV10 gave after the learned potential's quench.", "known_error": "It was 4% from the measured density (root mean square) in 45 oxide glasses and dense films.", "g_per_cm3": 5.24}, "thermal_conductivity": {"method": "Calculated by the harmonic theory of Allen and Feldman, in r²SCAN+rVV10 without spin, by our plane-wave PAW DFT code. That relaxed the cell's atoms again at its volume, to 0.003 eV/Å, and found its force constants by perturbation theory, at 500 eV and Γ. They were interpolated to 4×4×4 wavevectors, with the long-ranged forces of the Born charges. A mode's diffusivity sums its couplings to the others by the heat flux, and we gave that sum's delta function a Gaussian's standard deviation of 0.9 meV, which is four spacings of the lower half of the modes. The modes have Bose–Einstein statistics, and the structure is frozen at every temperature. Anharmonicity, the long free paths of sound waves, any electrons' heat and a film's interfaces are left out.", "known_error": "It usually reads low, and it failed its check on films. For about 55 bulk oxide glasses at room temperature, it gave a median 0.8 of the measured value, and 0.65 to 1.1 for eight in ten. About a quarter of those were measured as diffusivities, which we multiplied by our own heat capacities. For 19 oxide and nitride films the median was 0.8 too, but that range was 0.5 to 1.6, and it predicted the changes between one laboratory's films no better than assuming none. In–Zn and In–Ga–Zn oxides read 0.45 to 0.75, and no oxide of Hf or Zr could be checked. Other temperatures are nearly unchecked, and the cold values can be much lower still, as Si₃N₄'s was at 100 K.", "at_300_k_w_per_m_k": 0.717, "along_x_y_and_z_at_300_k_w_per_m_k": [0.703, 0.693, 0.754], "by_temperature_w_per_m_k": {"100 K": 0.403, "150 K": 0.538, "200 K": 0.624, "250 K": 0.679, "300 K": 0.717, "400 K": 0.76, "500 K": 0.784, "600 K": 0.797}}, "dielectric_response": {"method": "Perturbation theory in r²SCAN+rVV10 by our DFT code, on a shifted 2×2×2 mesh, with the ions' part from the harmonic modes at Γ. One soft mode can dominate that part in a cell.", "known_error": "These weren't themselves checked against measurements. In 356 oxide cells both constants were a median 2% above those of a method in VASP, whose static constant erred by about 25% against measured oxides. That one was 1.6 to 1.8 times too high for five of nine films with much La or Zr, and only 0.4 to 0.6 of the four highest measured constants, those of Nb₂O₅, SrTa₂O₆, LaLuO₃ and a bismuth borate.", "electronic_dielectric_constant": 3.71, "static_dielectric_constant": 19.9, "mean_born_charges_e": {"Al": 2.58, "La": 3.95, "O": -2.33, "Sr": 2.48}}, "run_times": ["r²SCAN+rVV10 relaxation, perturbation theory with a field and Allen–Feldman sums in our DFT code (99 atoms): 555 s on 16 vCPUs (AMD EPYC)."]}